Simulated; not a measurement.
{"property": "capture of carriers at a defect's level", "host": "α-Al₂O₃", "formula": "Al2O3", "space_group": "R-3c", "defect": "Ru on a site of Al", "symbol": "Ru_Al", "level": "(-4/-5)", "series": ["Capture at the levels of Ru_Al in α-Al₂O₃", "Capture at the (-4/-5) level of Ru_Al in α-Al₂O₃, alone and with a neighbouring defect", "Capture at the (-4/-5) level of defects on a site of Al in α-Al₂O₃", "Capture at the (-4/-5) level of Ru on a cation's site, in several hosts"], "method": "Every value is calculated by DFT, and not measured, in our plane-wave PAW DFT code. Each is under its method's name: the screened hybrid HSE06; DD-r²SCAN, which is r²SCAN with a share of 1/ε∞ = 0.322 of unscreened exact exchange; the middle-range hybrid HISS; or plain r²SCAN, whose gap is too narrow. The cell has 190 sites, on r²SCAN's lattice, with one mean-value k-point and smooth cutoffs centred on 510 eV (HSE06 and HISS) and 540 eV (DD-r²SCAN and r²SCAN). Each charge's start came from a search of many sites, shapes and spins in r²SCAN and HSE06. HSE06 relaxed those starts. To find two states that a downhill path joins, one charge's structure is then given the other charge and relaxed. Each method relaxed both states at those spins, and followed each along the line through the minima, with closed shells kept unpolarised. Lower electronic states were searched for at both minima's structures, and not at the other points. The points take a looser SCF tolerance than the default, which moved a test's energy by under 0.2 meV. Where the carrier leaves its orbital on the defect, the difference of the two curves is extended as a straight line. Levels have Kumagai and Oba's correction (Phys. Rev. B 89, 195205), and count from that method's own band edges. The ions beyond the cell are added, as a second vibration that a point charge displaces, to the relaxation energies, Huang–Rhys factors, light, barriers and cross-sections. Cross-sections follow Alkauskas, Yan and Van de Walle (Phys. Rev. B 90, 075202), on each method's anharmonic curves. All take HSE06's electron–phonon coupling with the bands within 26 meV of the edge, uncorrected for the cell's charge, and a point charge's Sommerfeld factor at HSE06's harmonic mean mass. That analysis is by our own code. There is no spin–orbit coupling, dispersion term, vibrational entropy or narrowing of the gap by vibrations.", "lab_check": {"result": "This kind missed most of the marks that were set before it was compared with measurements. Only its levels passed. The figures are HSE06's, mostly for Si, Ge and GaN, and no gate oxide or silicon nitride was checked.", "levels": "Passed in HSE06 and DD-r²SCAN, and missed in the other two. 55 of 57 were found, and missed by 0.13 eV on average (10% of the gap), and by up to 0.67. DD-r²SCAN's missed by 0.13, HISS's by 0.18 and r²SCAN's by 0.28. Differences within a host missed by 0.14 eV, which is 90% of their mean size, though those over 0.2 eV had the right sign in 93% of pairs. The only three in oxides (Ga₂O₃ and ZnO) were all about 0.4 eV too shallow (34 to 71% of their depth). HSE06's gaps of GaN and AlN are 8% too narrow, and the other hybrids' 5 to 16% too wide. Oxides' gaps may be further off.", "relaxation_energies": "Missed. 20 were too large by 0.17 eV on average (53% of the measured mean), as an offset and not a factor, and the other hybrids' were larger still. In GaN about 0.07 eV of that comes from how the measured ones are defined. Changes within a host were good to 28%, and those over 0.1 eV had the right sign in 96% of pairs. Ten phonon energies were 37% too low, largely as they leave out the ions beyond the cell.", "light": "Missed. All 16 energies were too low, by 0.45 eV on average (17%; DD-r²SCAN's missed by 12% and HISS's by 11%) and by up to 1.3 in ZnO, though changes over 0.2 eV within a host all had the right sign. Ten widths in GaN were within 11% on average, but their order was unreliable.", "cross_sections": "Missed badly. 30 of 44 got a value. The 16 that release under three times their relaxation energy were off by a median factor of 10, and by up to 10⁵. The other 14 were off by a median factor of about 6,000, and by up to 10¹⁰ or more, nearly all too low, as were all 7 at attractive centres.", "barriers": "Missed. The cross-sections' own had a value for only 11, which missed by 0.02 eV on average, or as much as their size. Of the 16 classical barriers on the curves, 8 were under 0.1 eV, and the rest were 0.12 to 2.3 eV. So a high barrier or a small cross-section here doesn't show that the real capture is slow."}, "known_error": "A random sample, of 69 levels of 25 defects, was repeated in HSE06 in a cell about twice as large, at one k-point. In gaps over 2 eV the levels moved by 0.3% of the gap on average, the relaxation energies by 1.5% of their mean and the barriers by 5% of theirs. In narrower gaps those were 1.3%, 7% and 27%, the last mostly in a few cases. Cross-sections typically moved under twofold, but at worst by over 10⁵ (in Ge). By the later, fuller set of those repeats, about one in nine distances between the minima, and one in seven Huang–Rhys factors, moved by 10% or more. Searching 26 crossings in all coordinates changed their barriers by about 20% of their mean, and lowered 5 by over 0.1 eV. In a small cell, VASP's HSE06 repeated 172 sums of the two relaxation energies to 0.3% of their mean in the wider gaps, and to 0.5% in the narrower. In one more it ended in another electronic state, and was 55% higher. A barrier that rests on an extended curve is rough. Searching 47 defects again, with three times the random moves, found a state that was over 0.1 eV lower at 5 of their 154 stable charges (3%), all in oxides.", "definitions": "Q is the mass-weighted distance along the straight line from the higher charge's minimum (x = 0) to the lower's (x = 1). A charge's relaxation energy is its energy at the other's structure above its own minimum. Its phonon energy is from the cell's curvature along Q about that minimum, and its Huang–Rhys factor counts the phonons in its relaxation. A barrier on the curves is the least classical energy at which the two states meet, with the carrier at its band's edge. Tunnelling or a crossing off the line can make a real activation energy far lower, and a repulsive centre's field adds to it. Marcus's is (released − λ)²/4λ, for the mean relaxation energy λ, where the two are within twofold. A capture is inverted if it releases more than the final charge's relaxation energy. Light's energies are vertical ones, between the level and that band's edge. They're given where they lie in the gap and both charges keep the carrier on the defect, and don't show that it glows. A width is at half height, for a Gaussian. It takes one vibration along the line for all those in the cell, and so is narrower than they would give wherever soft and stiff ones both take part. A cross-section is for direct capture by many phonons alone, into one final structure, and is the coefficient over √(3kT/m), with the density-of-states mass. It leaves out capture through excited or hydrogen-like states, other vibrations, Auger capture and light, so a real one can be far larger. The carrier is taken to be in its band, though many oxides trap holes by themselves. A host's atom between the sites, with an empty site beside it, has sometimes just swung aside by about 1 Å, with its bonds whole. A small v is a vacancy.", "notes_with_values_in_HSE06_unless_they_name_another_method": ["Some of these results are doubtful; see the notes after them."], "band_gap_eV": {"HSE06": 8.11, "DD-r²SCAN": 10.15, "HISS": 9.45, "r²SCAN": 7.15}, "level_above_valence_band_eV": {"HSE06": 7.53, "DD-r²SCAN": 8.78, "HISS": 8.36, "r²SCAN": 6.77}, "distance_between_the_minima_u½Å": {"HSE06": 1.89, "DD-r²SCAN": 1.93, "HISS": 1.96, "r²SCAN": 1.86}, "longest_move_of_an_atom_Å": {"HSE06": 0.21, "DD-r²SCAN": 0.21, "HISS": 0.21, "r²SCAN": 0.22}, "part_of_each_relaxation_energy_from_ions_beyond_the_cell_eV": 0.39, "states": [{"charge": -4, "net_spin_μB": 1, "structure_in_HSE06": "One O lies between the sites, with 3 Al at 1.77 to 2.04 Å, 1 Ru at 1.99 Å and 1 O at 2.18 Å. One Ru lies 0.88 Å from a 6-fold site of Al, with 4 O at 1.99 to 2.39 Å and 3 Al at 2.30 to 2.55 Å. A 4-fold site of O is empty, 1.24 Å from the O and 1.15 Å from the Ru. Those two atoms are 1.99 Å apart. Of the host's other atoms, these have drawn together: Al–Al from 3.22 to 2.67 Å. Of the host's other atoms, these have drawn apart: O–Al from 1.97 to 2.92 Å, Al–O from 1.97 to 2.91 Å and Al–O from 1.97 to 2.73 Å.", "relaxation_energy_eV": {"HSE06": 1.3, "DD-r²SCAN": 1.36, "HISS": 1.36, "r²SCAN": 1.29}, "phonon_energy_meV": {"HSE06": 46, "DD-r²SCAN": 46, "HISS": 46, "r²SCAN": 47}, "Huang_Rhys_factor": {"HSE06": 23.0, "DD-r²SCAN": 24.0, "HISS": 25.0, "r²SCAN": 23.0}}, {"charge": -5, "net_spin_μB": 0, "structure_in_HSE06": "One Al lies between the sites, with 3 O at 1.78 to 1.83 Å and 1 Ru at 2.27 Å. One O lies between the sites, with 3 Al at 1.76 to 2.09 Å, 1 Ru at 1.98 Å and 1 O at 2.16 Å. One Ru lies 0.92 Å from a 6-fold site of Al, with 4 O at 1.98 to 2.49 Å and 4 Al at 2.27 to 2.53 Å. A 6-fold site of Al is empty, 1.06 Å from the Al, 4.56 Å from the O and 3.32 Å from the Ru. A 4-fold site of O is empty, 2.46 Å from the Al, 1.35 Å from the O and 1.06 Å from the Ru. The two empty sites are 3.43 Å apart.", "relaxation_energy_eV": {"HSE06": 1.32, "DD-r²SCAN": 1.39, "HISS": 1.39, "r²SCAN": 1.29}, "phonon_energy_meV": {"HSE06": 47, "DD-r²SCAN": 48, "HISS": 48, "r²SCAN": 48}, "Huang_Rhys_factor": {"HSE06": 23.0, "DD-r²SCAN": 24.0, "HISS": 25.0, "r²SCAN": 23.0}}], "electron_capture": {"reaction": "Ru_Al(-4) + e⁻ → Ru_Al(-5)", "centre": "repulsive", "energy_released_eV": {"HSE06": 0.58, "DD-r²SCAN": 1.37, "HISS": 1.09, "r²SCAN": 0.38}, "barrier_on_the_curves_eV": {"DD-r²SCAN": 0.0, "HISS": 0.02}, "Marcus's_barrier_eV": {"HSE06": 0.1, "DD-r²SCAN": 0.0, "HISS": 0.01, "r²SCAN": 0.16}, "absorbed_light_that_frees_the_carrier_eV": {"HSE06": 1.88, "DD-r²SCAN": 2.73, "HISS": 2.45, "r²SCAN": 1.68}, "doubts_on_the_cross_section": "A point charge overstates the repulsion of so heavy or weakly screened a carrier.", "direct_multiphonon_cross_section_at_300_K_cm²": {"HSE06": 1.3e-22, "DD-r²SCAN": 3.9e-21, "HISS": 2.3e-21, "r²SCAN": 1.5e-23}, "its_range_among_the_hybrids_in_decades": 1.5, "in_HSE06": {"coupling_eV_per_u½Å": 0.059, "coupling_taken_at": "Ru_Al(-5)", "Sommerfeld_factor_at_300_K": 3e-07, "coefficient_at_300_K_cm³_per_s": 2.4e-15, "cross_section_cm²": {"150 K": "under 1e-24", "450 K": 1.7e-21}, "its_activation_energy_near_300_K_eV": 0.18}}, "hole_capture": {"reaction": "Ru_Al(-5) + h⁺ → Ru_Al(-4)", "centre": "attractive", "energy_released_eV": {"HSE06": 7.53, "DD-r²SCAN": 8.78, "HISS": 8.36, "r²SCAN": 6.77}, "barrier_rests_on_an_extended_curve_in": "HSE06 and r²SCAN", "barrier_on_the_curves_eV": {"HSE06": "over 2.5", "DD-r²SCAN": "over 2.5", "HISS": "over 2.5", "r²SCAN": "over 2.5"}, "Marcus's_barrier_eV": {"HSE06": "over 2.5", "DD-r²SCAN": "over 2.5", "HISS": "over 2.5", "r²SCAN": "over 2.5"}, "emitted_light_eV": {"HSE06": 6.23, "DD-r²SCAN": 7.42, "HISS": 7.0, "r²SCAN": 5.47}, "its_width_at_0_K_eV": {"HSE06": 0.68, "DD-r²SCAN": 0.69, "HISS": 0.69, "r²SCAN": 0.68}, "doubts_on_the_cross_section": "In HSE06 the capture releases over three times its relaxation energy, where one vibration gives far too little, and other routes usually take over. An attractive centre often captures much faster through its hydrogen-like states.", "direct_multiphonon_cross_section_at_300_K_cm²": {"HSE06": "under 1e-24", "DD-r²SCAN": "under 1e-24", "HISS": "under 1e-24", "r²SCAN": "under 1e-24"}, "in_HSE06": {"coupling_eV_per_u½Å": 0.012, "coupling_taken_at": "Ru_Al(-4)", "Sommerfeld_factor_at_300_K": 77.0}}, "agreement_between_methods": {"the_level_lies": {"in the gap's upper half": "HSE06, DD-r²SCAN, HISS and r²SCAN"}, "the_lower_barrier_on_the_curves_is": {"the electron's": "HSE06, DD-r²SCAN, HISS and r²SCAN"}, "the_electron's_capture_is": {"not inverted": "HSE06, DD-r²SCAN, HISS and r²SCAN"}, "the_hole's_capture_is": {"inverted": "HSE06, DD-r²SCAN, HISS and r²SCAN"}, "range_of_λ_among_the_hybrids_as_percent_of_its_mean": 5}, "atoms_in_HSE06": {"orbital_that_takes_the_carrier": "By Löwdin's projections at x = 0.5 and one k-point, which can make like atoms differ, it has 76% on Ru1 (mostly d), and 1% on the half of the atoms that is furthest from the defect.", "bonds_and_near_distances_that_change_most_Å_from_-4_to_-5": ["O8–Al4 2.231 → 2.360", "O6–Ru1 2.392 → 2.493", "Al1–O9 2.034 → 2.115", "Al6–O10 1.995 → 2.075", "Al6–O11 1.928 → 2.000", "Al2–O1 1.888 → 1.825"], "columns": "atom | place at x = 0, in Å from the defect's middle | move to x = 1, in Å | moments at x = 0 and 1, in μB | Bader charges likewise", "nearest_atoms": ["Ru1 | -0.12 0.98 0.13 | 0.03 -0.10 -0.01 | 0.77 0.00 | -0.79 -1.44", "O1 | -0.14 -0.91 -0.49 | -0.03 -0.06 -0.07 | 0.00 0.00 | -1.59 -1.59", "Al1 | -0.68 -1.47 1.10 | 0.01 0.09 -0.02 | 0.01 0.00 | 2.57 2.54", "Al2 | -0.57 -1.35 -2.27 | 0.01 0.00 -0.03 | 0.00 0.00 | 2.58 2.58", "Al3 | 1.70 0.00 1.63 | 0.00 0.01 -0.06 | 0.01 0.00 | 2.50 2.48", "Al4 | 1.67 -0.14 -1.04 | 0.00 0.03 0.01 | 0.03 0.00 | 2.56 2.52", "O2 | 0.18 3.00 0.44 | -0.03 -0.03 -0.01 | 0.02 0.00 | -1.64 -1.66", "O3 | 1.22 -1.68 -2.01 | 0.03 0.02 -0.02 | 0.00 0.00 | -1.73 -1.73", "Al5 | -0.58 1.18 2.38 | -0.01 -0.03 -0.06 | 0.00 0.00 | 2.47 2.46", "O4 | 0.90 1.24 -1.99 | -0.02 0.02 -0.03 | 0.02 0.00 | -1.68 -1.69", "O5 | 0.10 -3.10 0.38 | 0.01 0.00 0.01 | 0.00 0.00 | -1.73 -1.73", "O6 | -2.50 1.13 0.40 | -0.07 0.04 -0.01 | 0.04 0.00 | -1.68 -1.70", "O7 | -1.65 0.03 -2.11 | -0.01 0.01 -0.02 | 0.00 0.00 | -1.71 -1.71", "O8 | 2.58 1.28 0.42 | 0.18 0.01 0.10 | 0.06 0.00 | -1.73 -1.75", "Al6 | 1.80 2.72 1.26 | -0.02 -0.08 -0.06 | 0.01 0.00 | 2.58 2.58", "O9 | -1.40 -2.75 2.51 | -0.01 0.01 0.01 | 0.00 0.00 | -1.72 -1.72", "O10 | 1.01 3.99 2.58 | -0.01 0.00 0.00 | 0.00 0.00 | -1.73 -1.73", "O11 | 3.24 2.75 2.55 | -0.01 0.01 0.03 | 0.00 0.00 | -1.72 -1.72"]}, "curves_in_HSE06": {"columns": "x | Q in u½Å | the cell's energy in eV above its own minimum, of Ru_Al(-4) | of Ru_Al(-5). Brackets mark a point that the curve leaves out, as one charge's electrons are changing their state there or before it, and a dash one that wasn't obtained.", "points": ["-1.72 | -3.25 | 2.587 | (5.181)", "-1.25 | -2.37 | 1.396 | (3.982)", "-0.82 | -1.55 | 0.598 | 2.825", "-0.39 | -0.75 | 0.140 | 1.748", "0.00 | 0.00 | 0.000 | 0.923", "0.25 | 0.47 | 0.056 | 0.525", "0.50 | 0.95 | 0.225 | 0.236", "0.75 | 1.42 | 0.507 | 0.060", "1.00 | 1.89 | 0.901 | 0.000", "1.39 | 2.62 | 1.728 | 0.143", "1.79 | 3.38 | 2.873 | 0.604", "2.19 | 4.15 | 4.324 | 1.405", "2.61 | 4.95 | (6.148) | 2.605"]}, "repeats": {"HSE06_in_80_sites_at_one_k_point": {"level_above_valence_band_eV": 7.62, "distance_u½Å": 1.9, "relaxation_energies_eV": [1.3, 1.36], "barriers_eV": {"electron": 0.13, "hole": "over 2.5"}, "sum_of_that_cell's_own_two_relaxation_energies_at_those_structures_eV": {"HSE06 in our DFT code": 1.602, "HSE06 in VASP 6.6.1, at 600 eV": 1.604}}}, "host_crystal": {"primitive_cell_Å": ["-4.7596 0.0000 0.0000", "2.3798 -4.1219 0.0000", "-2.3798 1.3740 4.3321"], "supercell_matrix": [[-2, -3, -1], [0, 2, -1], [3, 0, -1]], "nearest_image_Å": 12.7, "means_over_directions_in_r²SCAN": {"optical_permittivity": 3.1, "static_permittivity": 10.1, "mean_longitudinal_optical_phonon_meV": 108}, "masses_of_one_band_and_valley_in_HSE06": {"electron": {"density_of_states": 0.38, "harmonic_mean": 0.38}, "hole": {"density_of_states": 2.1, "harmonic_mean": 0.9}}}, "notes_on_the_results": {"notes_with_values_in_HSE06_unless_they_name_another_method": ["Ru_Al(-4) is never the lowest charge (a negative U), by at least 0.24 eV: -1 and -5 are equal at 7.77 eV from the valence band's edge.", "In HSE06, DD-r²SCAN, HISS and r²SCAN the charge correction of Ru_Al(-4) is large or fits poorly, so the level is less sure.", "In HSE06, DD-r²SCAN, HISS and r²SCAN the charge correction of Ru_Al(-5) is large or fits poorly, so the level is less sure."]}, "run_times": ["HSE06 relaxation and search for lower electronic states in our DFT code, 3 runs (190 atoms): 25 to 29 s each on one H200.", "HSE06 in our DFT code: both charges' relaxations, the points of both curves, and the searches for lower electronic states, 2 runs (80 to 190 atoms): 69 to 157 s each on one H200.", "HSE06 relaxation of the perfect supercell, and band edges in the primitive cell, in our DFT code, 2 runs (80 to 190 atoms): 9 to 22 s each on one H200.", "HSE06 electron–phonon couplings with the band edges in our DFT code (190 atoms): 101 s on one H200.", "DD-r²SCAN in our DFT code: both charges' relaxations, the points of both curves, and the searches for lower electronic states (190 atoms): 213 s on one H200.", "DD-r²SCAN relaxation of the perfect supercell, and band edges in the primitive cell, in our DFT code (190 atoms): 14 s on one H200.", "HISS in our DFT code: both charges' relaxations, the points of both curves, and the searches for lower electronic states (190 atoms): 264 s on one H200.", "HISS relaxation of the perfect supercell, and band edges in the primitive cell, in our DFT code (190 atoms): 28 s on one H200.", "r²SCAN in our DFT code: both charges' relaxations, the points of both curves, and the searches for lower electronic states (190 atoms): 621 s on 32 vCPUs (AMD EPYC).", "r²SCAN relaxation of the perfect supercell, and band edges in the primitive cell, in our DFT code (190 atoms): 12 s on 32 vCPUs (AMD EPYC)."]}